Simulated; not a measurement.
{"formula": "MoNi3Pt2", "space_group": "C2/m", "property": "magnetocrystalline anisotropy and orbital moments", "method": {"name": "r²SCAN with spin–orbit coupling, in the projected form, by second variation, summed by tetrahedra, without the spins' canting", "program": "dft", "known_error": "On 20 ferromagnetic metals in our tests, given their measured structures and orders, it had the measured easy direction for 16 and the anisotropy constant within a factor of two for 10, but another order can reverse its sign. r²SCAN has no unique form for spins that can tilt. On 60 random magnets with small cells, in the DFT code but with smearing, older PAW data and coarser k-meshes, the spin–orbit part in its multicollinear form, which we trust less, differed from the projected form's by a median of 21%, and had the other sign for 6."}, "notes": ["With so heavy an element, second variation can be a third off a self-consistent result.", "The anisotropy is for 0 K, and includes the dipolar energy. We haven't tested the orbital moments against measurements.", "An element's sites are numbered as they come in the structure.", "The remaining notes are on the crystal's structure and ground state.", "r²SCAN can give a metal moments that are too large, or that the real one lacks, and can choose the wrong order."], "values": {"anisotropy_constant_MJ_per_m3": 0.57, "anisotropy_energy_meV_per_magnetic_atom": 0.14, "easy_axis": "[0.80 0 1]", "hard_axis": "[−0.43 0 1]", "direction_is_clear_of_the_k_point_error": true, "spin_magnetisation_T": 0.18, "orbital_moments_μB": {"spins along [0.80 0 1]": {"Ni1": 0.023, "Ni2": 0.012, "Ni3": 0.042, "Pt1": 0.008, "Pt2": 0.003}, "spins along b": {"Ni1": 0.02, "Ni2": 0.014, "Ni3": 0.038, "Pt1": 0.004, "Pt2": 0.009}}}, "structure": {"cell": {"a": 11.579, "b": 3.867, "c": 7.914, "beta": 119.15}, "sites": [["Mo", "4i", 0.1306, 0, 0.1434], ["Ni", "4i", 0.053, 0, 0.3942], ["Ni", "4i", 0.2906, 0, 0.6077], ["Ni", "4i", 0.3804, 0, 0.389], ["Pt", "4i", 0.2047, 0, 0.8551], ["Pt", "4i", 0.468, 0, 0.1425]], "relaxed_in": "r²SCAN", "starting_structure": "a calculated one from the Alexandria database"}, "ground_state": {"method": "r²SCAN", "program": "dft", "energy_above_hull_meV_per_atom": 85, "magnetic_order": "ferromagnetic"}, "notes_on_the_results": {"notes": ["Spin–orbit coupling is added to the collinear state by second variation. In r²SCAN the spin moments within atomic spheres are Ni1 0.32, Ni2 0.28, Ni3 0.61, Pt1 0.05, Pt2 0.05 μB.", "The easiest direction is [0.80 0 1]. Spins along b cost 0.138 meV per magnetic atom more, and along [−0.43 0 1], the hardest, 0.347. The barrier between the first two is K = 0.57 MJ/m³, to within about 0.10 from the k-points and how they are summed.", "In meV per magnetic atom, the energy along b less that along [0.80 0 1] is made of +0.090 from spin–orbit coupling in second variation with smearing, +0.049 from removing the smearing and −0.001 from the dipolar fields between the atoms (without a sample's shape). Half the change in each element's spin–orbit energy is Mo −0.020, Ni −0.032, Pt +0.123. That splits what two elements cause together equally between them, and would add up to the first part if second order were exact. The shares leave out what removing the smearing adds, so they are at best a rough guide to which element causes the anisotropy.", "Orbital moments are means over a site's atoms, projected on orthogonalised (Löwdin) atomic orbitals, in second variation, and positive where parallel to the atom's spin.", "The anisotropy field 2|K|/M would be 8.0 T and the hardness 4.70, but no field, magnetic hardness or energy product is given as a value where μ₀M is under 0.2 T.", "The dipolar part is summed over the spin density of the run without spin–orbit coupling. It leaves out each atom's field on itself, taking an atom to be all the points that lie nearest to it.", "In its projected form, r²SCAN sees the spin density only along the direction that is being tested, so a tilt of the spins away from that direction has no exchange field. Symmetry lets the spins cant when they lie along some of these directions. The projected form leaves out the energy of that canting, which can exceed the whole anisotropy, and reverse its sign.", "The finest k-mesh has 6,480 points. The directions' energies are summed on it by tetrahedra, which have no smearing but converge more slowly with the k-mesh. The density, the spin and orbital moments and the elements' shares have a Gaussian smearing of 0.1 eV. The PAW data and the cutoff, of 627 eV, are the defaults of the DFT code."]}, "run_times": {"this_property": ["r²SCAN single point (12 atoms, 240 k-points, spin-polarised): 2.4 min on 8 vCPUs (Intel Xeon).", "NumPy and SciPy, dipolar sum over the spin density: 15 s on 8 vCPUs (Intel Xeon).", "r²SCAN single point with force-theorem magnetic anisotropy, continued from the converged state, 2 runs (12 atoms, 240 k-points, spin-polarised): 27 min (1,920-point k-mesh for the non-self-consistent bands) and 45 min (6,480-point k-mesh for the non-self-consistent bands) on 8 vCPUs (Intel Xeon).", "Together these used 10 vCPU-hours."]}}